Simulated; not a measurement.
{"material": "amorphous SiO₂/largely crystalline HfO₂ with an oxide layer of 75% Sr and 25% Ca", "family": "dipole layers between amorphous silica and largely crystalline hafnia", "design": {"dopant": "Sr", "codopant": "Ca", "share": 25}, "added_cations_1e14_per_cm2": {"Ca": 1.81, "Sr": 5.44}, "method": "Learned potentials made this structure. NEP89 quenched the two films, and PET-MAD relaxed them, and then, with every mass set to 25 u, melted the middle of the stack at 5000 K, held it at 3200 K for 4.5 ps, cooled it to 1400 K in 9 ps and then to 100 K, and relaxed it. r²SCAN at 500 eV (PAW, Γ point, dipole correction) then relaxed it for up to 12 steps, towards 0.12 eV/Å. Atoms tagged 0 stayed where the potentials put them, and those tagged 2 moved as one body. The undoped stacks' and crystalline oxides' values were calculated beforehand in the DFT code, with the same PAW files. A threshold shift is the vacuum step of a blank, which is the same stack with a layer of HfO₂, less this stack's.", "check_against_measurements": "This method missed its check: for six elements, differences between mean shifts were 0.32 V off, where 0.25 was allowed and predicting no change gives 0.44. That supports a large change's direction, and not its size. The other quantities are unchecked. No measured shift was compared for Ca. Measured with Sr alone, in other stacks: the most negative of five caps of unknown dose (Kirsch et al., Applied Physics Letters, 2008), whose shifts were 0.25 to 0.6 V in size (Sivasubramani et al., VLSI Symposium 2007).", "limits": "There is no silicon channel, gate metal or fixed charge, and the layer was put at the interface by hand. The potentials have no explicit long-range electrostatics. PET-MAD's energies favour large dipoles more than r²SCAN's do, so it probably exaggerates differences between layers. The slab's free faces can set its gap. The melt's height is fixed by an assumed volume for each oxide, which the added thickness mostly repeats.", "note": "This is one small glass. Its step scatters from glass to glass by 0.6 to 1.2 V, depending on the layer, so only the mean of many is a prediction. A state's shares are as the DFT code divides it among the atoms, and another division would give other shares.", "zero_of_the_shifts": "The blank only adds HfO₂ to HfO₂, which should shift nothing, yet its vacuum step lies 0.26 ± 0.05 V from that of the stack with no layer, for an unknown cause. So the zero of these shifts is unsure by about that much, and those from the blank were mostly more negative than the measured ones.", "threshold_shift_of_all_cells_V": {"mean": -1.085, "standard_error": 0.088, "cells": 127, "mean_from_the_stack_with_no_layer": -0.816}, "r2SCAN": {"vacuum_step_hafnia_less_silica_eV": -0.787, "slab_gap_eV": 4.077, "highest_filled_state_shares": {"O": 0.95, "Si": 0.0, "Hf": 0.05, "Sr": 0.0, "Ca": 0.0}, "lowest_empty_state_shares": {"O": 0.5, "Si": 0.01, "Hf": 0.44, "Sr": 0.04, "Ca": 0.01}, "threshold_shift_V": -1.038, "largest_force_left_eV_per_angstrom": 0.093, "dopants": {"Ca": {"effective_coordination_number": 4.9, "oxygen_bond_angstrom": 2.351, "share_of_its_oxygens_on_Si": 0.0, "share_of_its_oxygens_on_Hf": 1.0}, "Sr": {"effective_coordination_number": 5.07, "oxygen_bond_angstrom": 2.526, "share_of_its_oxygens_on_Si": 0.21, "share_of_its_oxygens_on_Hf": 0.88}}, "Si_O_Si_bridges": 45, "oxygens_on_one_Si": 6, "O_O_bonds": 0}, "structure_from_the_learned_potentials": {"cell_angstrom": [10.5, 10.5, 29.0], "elements": "O Si O O O O O O Si Si O O O Si O O O Si O O Si O O O Si Si O Si Si Si Si O O O O O O Si Si O Si O Si O O O O O Si Si O O O Si O O O Si O O Si O Si O O Si Si O O O O O Hf O O O Hf O O O O O O O O O Hf O Hf O O O O O O O Hf O O O O O Hf O Hf O O O Hf O Hf Hf Hf O O O Hf O Hf Hf O O O Hf Hf O Hf O Hf O O Hf O O O Hf O Hf Hf Hf O Hf O O O Sr Ca O Sr O O Sr Sr Ca O O Sr Sr O O", "tags": "1100001100011111010100011011000110001000100101011100010010010101011010002121112222112222121221221112211112122222121211112112212221221111121221111111111111111111", "positions_angstrom": [[9.557, 4.876, 12.55], [0.9, 0.961, 9.361], [7.84, 9.416, 5.703], [8.157, 5.403, 7.492], [1.144, 0.239, 5.95], [3.814, 4.537, 5.69], [7.452, 8.785, 9.964], [6.691, 0.92, 9.786], [5.002, 1.686, 6.225], [2.759, 5.348, 6.653], [5.724, 2.92, 5.48], [4.775, 2.243, 12.739], [5.07, 9.446, 10.368], [5.017, 9.025, 11.932], [7.082, 5.265, 11.692], [5.389, 7.42, 12.163], [7.448, 3.324, 9.001], [8.657, 5.536, 11.427], [1.737, 1.59, 8.072], [2.238, 1.05, 12.483], [8.158, 5.497, 5.865], [0.932, 2.723, 5.752], [3.029, 6.828, 6.072], [9.089, 5.109, 9.908], [8.651, 8.602, 11.018], [9.995, 9.21, 8.755], [10.019, 8.535, 10.191], [1.442, 2.385, 11.868], [6.322, 9.556, 6.269], [4.019, 7.942, 6.687], [8.679, 4.283, 8.543], [5.283, 5.861, 10.015], [8.7, 7.172, 11.781], [1.177, 5.092, 6.552], [6.14, 9.698, 7.887], [0.122, 8.522, 5.707], [0.867, 9.259, 12.769], [4.744, 5.787, 8.549], [5.435, 4.437, 5.934], [9.903, 0.354, 8.805], [5.617, 5.912, 11.576], [5.652, 0.36, 5.609], [0.051, 3.935, 6.33], [4.631, 4.843, 12.3], [9.838, 3.474, 7.724], [5.08, 3.038, 10.219], [8.956, 8.503, 7.743], [1.697, 10.329, 10.31], [1.994, 10.0, 11.927], [6.15, 2.338, 9.174], [4.578, 7.365, 8.124], [5.369, 8.294, 5.855], [9.338, 4.465, 5.376], [7.665, 10.377, 13.23], [8.583, 6.984, 5.465], [2.973, 9.179, 6.596], [0.66, 2.139, 10.451], [1.333, 9.26, 6.554], [5.412, 1.902, 7.771], [2.686, 3.387, 11.53], [9.041, 8.372, 6.121], [6.09, 9.884, 12.855], [1.845, 1.586, 6.452], [8.007, 1.46, 13.391], [5.596, 4.886, 7.496], [4.318, 3.315, 11.664], [6.343, 9.866, 9.463], [3.397, 1.702, 6.043], [3.469, 9.313, 12.309], [3.217, 5.222, 8.236], [0.969, 8.95, 8.11], [6.674, 5.241, 5.235], [6.507, 7.716, 23.338], [9.077, 0.482, 17.479], [10.463, 5.977, 23.712], [6.24, 9.08, 18.653], [2.772, 9.488, 16.664], [9.127, 2.554, 19.924], [2.405, 9.473, 23.759], [5.21, 9.465, 23.708], [2.724, 4.218, 21.935], [0.004, 4.229, 21.748], [3.34, 6.15, 20.178], [1.415, 3.061, 18.959], [2.406, 5.968, 23.753], [7.98, 0.719, 21.947], [6.506, 0.716, 23.335], [7.652, 9.47, 23.765], [2.974, 4.246, 19.456], [0.01, 0.72, 21.751], [1.091, 8.519, 15.937], [10.456, 2.48, 23.702], [2.729, 0.718, 21.944], [3.825, 9.647, 20.183], [5.26, 7.71, 21.75], [7.982, 7.723, 21.954], [5.563, 0.108, 19.568], [7.085, 3.368, 16.968], [9.581, 6.481, 16.133], [5.253, 4.215, 21.742], [2.4, 2.472, 23.754], [10.327, 7.946, 18.592], [8.312, 2.234, 18.064], [4.027, 0.47, 18.136], [8.063, 5.101, 16.467], [0.012, 7.734, 21.759], [9.87, 2.651, 15.45], [7.976, 4.224, 21.942], [3.844, 5.967, 22.225], [7.647, 2.47, 23.753], [9.094, 5.973, 22.238], [1.256, 4.222, 23.332], [3.918, 1.422, 14.379], [5.259, 0.712, 21.747], [8.846, 9.617, 20.152], [5.209, 5.961, 23.704], [10.2, 9.91, 18.811], [1.413, 0.326, 17.914], [1.608, 7.556, 19.973], [0.816, 6.837, 17.019], [5.205, 2.468, 23.701], [6.573, 1.596, 18.808], [7.832, 4.602, 14.596], [1.262, 7.723, 23.342], [1.256, 0.722, 23.336], [9.156, 5.788, 20.182], [3.845, 9.469, 22.23], [7.652, 5.966, 23.763], [9.089, 2.473, 22.228], [2.452, 0.303, 15.209], [10.462, 9.481, 23.722], [3.84, 2.469, 22.224], [3.695, 2.379, 20.089], [3.467, 3.016, 15.407], [1.284, 9.581, 20.136], [9.024, 3.195, 13.786], [3.998, 4.521, 17.864], [6.502, 4.217, 23.33], [2.532, 0.672, 19.558], [9.098, 9.473, 22.242], [2.73, 7.721, 21.947], [10.225, 4.25, 19.59], [5.314, 0.825, 15.534], [1.186, 5.677, 18.983], [8.598, 9.856, 11.989], [4.743, 7.082, 18.389], [1.288, 3.342, 16.444], [1.787, 5.502, 15.961], [7.95, 7.535, 19.329], [6.81, 6.432, 17.182], [8.237, 9.536, 14.493], [4.031, 5.374, 15.323], [6.455, 9.29, 16.154], [5.048, 2.459, 17.209], [4.229, 8.257, 16.202], [0.389, 2.675, 13.02], [10.159, 7.397, 13.871], [0.01, 0.284, 14.846], [2.422, 7.94, 18.193], [9.45, 4.093, 17.751]]}, "structure_after_r2SCAN": {"cell_angstrom": [10.5, 10.5, 29.0], "elements": "O Si O O O O O O Si Si O O O Si O O O Si O O Si O O O Si Si O Si Si Si Si O O O O O O Si Si O Si O Si O O O O O Si Si O O O Si O O O Si O O Si O Si O O Si Si O O O O O Hf O O O Hf O O O O O O O O O Hf O Hf O O O O O O O Hf O O O O O Hf O Hf O O O Hf O Hf Hf Hf O O O Hf O Hf Hf O O O Hf Hf O Hf O Hf O O Hf O O O Hf O Hf Hf Hf O Hf O O O Sr Ca O Sr O O Sr Sr Ca O O Sr Sr O O", "tags": "1100001100011111010100011011000110001000100101011100010010010101011010002121112222112222121221221112211112122222121211112112212221221111121221111111111111111111", "positions_angstrom": [[9.509, 4.89, 12.562], [0.893, 0.961, 9.355], [7.84, 9.416, 5.703], [8.157, 5.403, 7.492], [1.144, 0.239, 5.95], [3.814, 4.537, 5.69], [7.436, 8.754, 9.928], [6.691, 0.902, 9.786], [5.002, 1.686, 6.225], [2.759, 5.348, 6.653], [5.724, 2.92, 5.48], [4.733, 2.135, 12.699], [5.045, 9.412, 10.335], [4.966, 8.975, 11.892], [7.048, 5.226, 11.655], [5.32, 7.368, 12.142], [7.448, 3.324, 9.001], [8.62, 5.518, 11.416], [1.737, 1.59, 8.072], [2.172, 1.016, 12.459], [8.158, 5.497, 5.865], [0.932, 2.723, 5.752], [3.029, 6.828, 6.072], [9.09, 5.093, 9.908], [8.627, 8.575, 10.99], [9.995, 9.21, 8.755], [10.003, 8.511, 10.177], [1.424, 2.38, 11.848], [6.322, 9.556, 6.269], [4.019, 7.942, 6.687], [8.679, 4.283, 8.543], [5.231, 5.826, 10.025], [8.639, 7.15, 11.745], [1.177, 5.092, 6.552], [6.14, 9.698, 7.887], [0.122, 8.522, 5.707], [0.813, 9.201, 12.714], [4.744, 5.787, 8.549], [5.435, 4.437, 5.934], [9.903, 0.354, 8.805], [5.577, 5.857, 11.581], [5.652, 0.36, 5.609], [0.051, 3.935, 6.33], [4.626, 4.762, 12.31], [9.838, 3.474, 7.724], [5.089, 3.015, 10.21], [8.956, 8.503, 7.743], [1.686, 10.32, 10.28], [1.936, 9.966, 11.9], [6.159, 2.323, 9.172], [4.578, 7.365, 8.124], [5.369, 8.294, 5.855], [9.338, 4.465, 5.376], [7.605, 10.299, 13.193], [8.583, 6.984, 5.465], [2.973, 9.179, 6.596], [0.631, 2.133, 10.438], [1.333, 9.26, 6.554], [5.412, 1.902, 7.771], [2.687, 3.344, 11.486], [9.041, 8.372, 6.121], [6.037, 9.817, 12.811], [1.845, 1.586, 6.452], [7.938, 1.379, 13.349], [5.596, 4.886, 7.496], [4.311, 3.241, 11.65], [6.332, 9.85, 9.462], [3.397, 1.702, 6.043], [3.426, 9.298, 12.275], [3.217, 5.222, 8.236], [0.969, 8.95, 8.11], [6.674, 5.241, 5.235], [6.337, 7.469, 23.211], [8.922, 0.278, 17.337], [10.293, 5.731, 23.585], [6.067, 8.841, 18.555], [2.653, 9.291, 16.547], [8.973, 2.312, 19.8], [2.235, 9.227, 23.632], [5.04, 9.218, 23.581], [2.554, 3.971, 21.808], [-0.166, 3.982, 21.622], [3.19, 5.927, 20.048], [1.269, 2.852, 18.807], [2.236, 5.721, 23.626], [7.81, 0.472, 21.82], [6.336, 0.47, 23.208], [7.482, 9.223, 23.638], [2.821, 4.02, 19.355], [-0.16, 0.474, 21.625], [0.967, 8.308, 15.802], [10.286, 2.234, 23.576], [2.559, 0.472, 21.817], [3.643, 9.402, 20.051], [5.09, 7.464, 21.623], [7.812, 7.476, 21.827], [5.383, -0.134, 19.456], [6.915, 3.166, 16.849], [9.482, 6.222, 16.0], [5.083, 3.968, 21.615], [2.23, 2.226, 23.627], [10.149, 7.745, 18.439], [8.142, 2.024, 17.946], [3.852, 0.208, 18.002], [7.911, 4.896, 16.351], [-0.158, 7.488, 21.632], [9.762, 2.537, 15.378], [7.806, 3.978, 21.815], [3.674, 5.721, 22.098], [7.477, 2.223, 23.626], [8.924, 5.726, 22.111], [1.086, 3.975, 23.205], [3.817, 1.246, 14.284], [5.089, 0.465, 21.62], [8.656, 9.369, 20.026], [5.039, 5.714, 23.577], [10.014, 9.693, 18.706], [1.236, 0.106, 17.776], [1.467, 7.349, 19.86], [0.695, 6.634, 16.915], [5.035, 2.222, 23.574], [6.418, 1.323, 18.662], [7.686, 4.421, 14.477], [1.092, 7.476, 23.215], [1.086, 0.475, 23.21], [8.987, 5.549, 20.06], [3.675, 9.222, 22.104], [7.482, 5.72, 23.636], [8.919, 2.227, 22.102], [2.34, 0.135, 15.117], [10.292, 9.234, 23.596], [3.67, 2.222, 22.097], [3.532, 2.132, 19.953], [3.374, 2.83, 15.313], [1.098, 9.364, 20.005], [8.97, 3.095, 13.715], [3.854, 4.288, 17.775], [6.332, 3.971, 23.203], [2.351, 0.446, 19.418], [8.928, 9.227, 22.116], [2.56, 7.474, 21.82], [10.066, 4.022, 19.472], [5.206, 0.633, 15.439], [1.024, 5.476, 18.878], [8.553, 9.834, 11.947], [4.58, 6.873, 18.259], [1.244, 3.176, 16.323], [1.737, 5.338, 15.88], [7.787, 7.292, 19.211], [6.636, 6.23, 17.01], [8.152, 9.426, 14.437], [4.005, 5.185, 15.252], [6.343, 9.088, 16.065], [4.902, 2.241, 17.129], [4.104, 8.063, 16.078], [0.391, 2.742, 12.986], [10.151, 7.24, 13.806], [-0.147, 0.104, 14.946], [2.272, 7.749, 18.074], [9.242, 3.896, 17.672]]}, "run_times": ["melt and quench of 2 cells with the learned potential PET-MAD, 64 runs (160 atoms): 2,532 to 5,174 s each on 4 vCPUs (AMD EPYC, Intel Xeon).", "r²SCAN relaxation, 127 runs (160 atoms): 103 to 1,049 s each on 16 vCPUs (AMD EPYC, Intel Xeon).", "HSE06 single point, 4 runs (160 atoms): 415 to 643 s each on 16 vCPUs (AMD EPYC)."]}